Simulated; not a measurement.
{"series": "Ru(cyclo[C(CHCH3)CHCHCHCH])* → Ru* + cyclo[C(CHCH3)CHCHCHCH]* on CsCl-type RuSi(110)", "what_changes": "the layer that covers the face", "about": "These values are gathered from the members' own records, and the series may have further members that aren't given here. A pair of members is compared in the methods that have both. The methods disagree on it if two put it in opposite orders, each by more than any stated margin, and it's otherwise too close to tell if one is within that margin. Signs are counted likewise. A percentage is null where the mean size is within the margin. Agreement between methods doesn't show that they're right.", "quantities": [{"quantity": "the top above the reactants, in eV", "methods_and_checks": ["Plane-wave PAW DFT. rev-vdW-DF2 made the structures and vibrations, from starts that learned potentials proposed, and r²SCAN+rVV10, optB88-vdW and RPBE are single points on those structures. optB88-vdW is close kin to rev-vdW-DF2, so their agreement shows little. RPBE has no dispersion, so it binds large fragments too weakly, to the slab and to each other. A star marks what is adsorbed. Energies are electronic, with no zero-point energy unless they say so. PET-MAD ran with D3 dispersion. A covered cell keeps its whole layer, and no barrier to getting through that is counted. Against 15 barriers of small molecules on Ru, Rh, Ir and NiAl, derived from measurements (three are those of functionals that match molecular beams, one of them RPBE), the mean absolute error was 0.41 eV (46% of the mean size) in rev-vdW-DF2, 0.50 (55%) in r²SCAN+rVV10, 0.35 (39%) in optB88-vdW and 0.16 (18%) in RPBE. On average rev-vdW-DF2 put the 7 from the gas 0.56 eV (77%) too low, the 5 splittings on the surface 0.29 eV (31%) too low and the 3 recombinations 0.28 eV (22%) too high. In rev-vdW-DF2, 29 differences between them of over 0.2 eV (0.87 on average) were 58% off, and 86% had the right sign. So rev-vdW-DF2 missed our pass mark (0.2 eV and 25%, with differences under 50% off and 85% right in sign). RPBE met it. Trends between faces are barely tested. No measured case had a halogen, a precursor or a large ligand, or was on Mo or a silicide. That check is of clean faces. Among spectators only two values were checked, water's binding among O on Ru and CO's barrier to burning among O on Rh (with 0.44 of a layer, against the measured 0.5), and the mean absolute error was 0.18 eV (20% of the mean size) in rev-vdW-DF2, 0.33 (37%) in r²SCAN+rVV10, 0.18 (21%) in optB88-vdW and 0.27 (30%) in RPBE. These are too few for a pass."], "members": [{"member": "none", "rev-vdW-DF2": 2.03, "r²SCAN+rVV10": 2.04, "optB88-vdW": 1.94, "RPBE": 2.21}, {"member": "Si*, 12 in the cell, or 12.3 a nm²", "note": "Its own record lists doubts.", "optB88-vdW": 1.5, "RPBE": 1.02}]}]}